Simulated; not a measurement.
{"formula": "Ba4CuNb3O12", "space_group": "Im-3m", "property": "electric field gradients and quadrupole couplings", "method": {"name": "r²SCAN", "program": "dft", "known_error": "In our tests on 74 crystals, 83 quadrupole couplings of various elements lay typically 10% from the measured ones, and within 25% four times in five, though small ones can be far off."}, "notes": ["The gradients are for atoms at rest. Vzz is the tensor's principal value of largest size. A coupling is the size of eQVzz/h, for the isotope's tabulated quadrupole moment Q (Stone, IAEA, INDC(NDS)-0833, 2021). A site's number counts its element's sites in the structure's order.", "The remaining notes are on the crystal's structure and ground state.", "r²SCAN binds monovalent Cu in oxides too weakly against divalent Cu and the metal, by about 0.1 eV for each Cu atom in our test against measurement. So it makes Cu₂O unstable against CuO and Cu, though the real one is stable.", "r²SCAN puts Cu's and Ag's filled d levels too high, so such a compound's gap is typically 0.8 to 1.5 eV too narrow, and can close."], "values": {"sites": {"Ba": {"Vzz_1e21_V_per_m2": -1.87, "asymmetry": 0.0, "isotope": "137Ba", "quadrupole_coupling_size_MHz": 10.7, "highest_NQR_line_MHz": 5.34}, "Cu": {"Vzz_1e21_V_per_m2": 0.0}, "Nb": {"Vzz_1e21_V_per_m2": -23.5, "asymmetry": 0.0, "Vzz_axis": "along ⟨100⟩ (towards a neighbouring O)", "isotope": "93Nb", "quadrupole_coupling_size_MHz": 182, "highest_NQR_line_MHz": 30.3}, "O1": {"Vzz_1e21_V_per_m2": 2.46, "asymmetry": 0.0, "isotope": "17O", "quadrupole_coupling_size_MHz": 1.52, "highest_NQR_line_MHz": 0.456}, "O2": {"Vzz_1e21_V_per_m2": -2.42, "asymmetry": 0.0, "isotope": "17O", "quadrupole_coupling_size_MHz": 1.5, "highest_NQR_line_MHz": 0.449}}}, "structure": {"cell": {"a": 8.24}, "sites": [["Ba", "8c", 0.25, 0.25, 0.25], ["Cu", "2a", 0, 0, 0], ["Nb", "6b", 0, 0.5, 0.5], ["O", "12d", 0.25, 0, 0.5], ["O", "12e", 0.2681, 0, 0]], "relaxed_in": "r²SCAN", "starting_structure": "a calculated one from the Alexandria database"}, "ground_state": {"method": "r²SCAN", "program": "dft", "energy_above_hull_meV_per_atom": 67, "magnetic_order": "none"}, "notes_on_the_results": {"notes": ["Among the atoms of Nb, Vzz lies along 3 different directions.", "By Löwdin's projections, Nb's d orbitals hold 3.13 electrons, and dxy + dx²−y² − (dxz + dyz)/2 − dz² is −0.20, with z along the axis of Vzz. These counts move charge from anions to cations, so they compare only between sites with like neighbours, and to about 0.03 electron. A positive imbalance makes Vzz more positive, but uneven p orbitals, which aren't counted, often outweigh it."]}, "run_times": {"this_property": ["r²SCAN single point with electric field gradients (20 atoms, 6×6×6 k-mesh): 16 s on 4 vCPUs (AMD EPYC).", "r²SCAN single point (20 atoms, 6×6×6 k-mesh): 25 s on 4 vCPUs (AMD EPYC).", "Together these used 2.7 vCPU-minutes."]}}